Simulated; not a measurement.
{"formula": "LaY2Mg3", "space_group": "P4/mmm", "property": "plasma frequency and Fermi velocity", "method": {"name": "r²SCAN", "program": "The DFT code and BoltzTraP2 26.3.1", "known_error": "In our tests on 28 metals, its plasma frequencies missed the measured ones by 13% in the median and were mostly too high, most of all in the magnets Fe and FeSn, at 1.7 and 2.6 times the measured."}, "notes": ["BoltzTraP2 interpolated the bands from 760 irreducible k-points. The sums over the Fermi surface are at 300 K, without spin–orbit coupling. The plasma frequency is Drude's, unscreened. All electrons are taken to have one mean free path λ, which isn't calculated. Correlations that make electrons heavier are left out.", "These are the figures of the magnetic order that is given, and can change much with that order."], "caution": "The crystal's structure or ground state is in some doubt; see the notes after the results.", "values": {"plasma_frequency_eV": 2.76, "rms_fermi_velocity_1e5_m_per_s": 2.59, "resistivity_times_mean_free_path_1e-16_ohm_m2": 18.7, "lowest_plasma_frequency_eV": 2.68, "highest_plasma_frequency_eV": 2.91, "resistivity_times_mean_free_path_along_best_axis_1e-16_ohm_m2": 17.3, "resistivity_times_mean_free_path_along_worst_axis_1e-16_ohm_m2": 19.4, "spin_polarisation_of_current_percent": 1}, "structure": {"cell": {"a": 3.822, "c": 11.899}, "sites": [["La", "1a", 0, 0, 0], ["Y", "2g", 0, 0, 0.3395], ["Mg", "1d", 0.5, 0.5, 0.5], ["Mg", "2h", 0.5, 0.5, 0.1813]], "relaxed_in": "r²SCAN", "starting_structure": "a calculated one from the Alexandria database"}, "ground_state": {"method": "r²SCAN", "program": "dft", "energy_above_hull_meV_per_atom": 9, "magnetic_order": "ferrimagnetic", "kind_of_order_is_decided_in_this_method": false}, "notes_on_the_results": {"notes": ["The plasma frequency is 2.68 eV in the ab plane and 2.91 along c, with a root mean square of 2.76.", "The resistivity times λ is 19.4 × 10⁻¹⁶ Ω m² in the ab plane and 17.3 along c, with a harmonic mean of 18.7.", "The mean plasma frequency is 1.96 eV for the majority spin and 1.94 eV for the minority spin, which add in squares. In these sums the two spins have 0.64 and 0.62 states per eV and atom, with root-mean-square velocities of 2.58 and 2.61 × 10⁵ m/s. With one relaxation time, the current's spin polarisation is 1%, in favour of the majority spin.", "The remaining notes are on the crystal's structure and ground state.", "The magnetic order is undecided, since the lowest states are too close to rank with confidence. DFT often gives a metal weak moments that the real one lacks, so this one's may not be real."]}, "run_times": {"this_property": ["r²SCAN single point with band energies, 7 runs (6 atoms, 486 k-points, spin-polarised): from 13 s (bands at 126 k-points) to 27 s (bands at 760 k-points) on 16 vCPUs (AMD EPYC), summing to 2.2 min.", "BoltzTraP2, band interpolation and Boltzmann transport, 4 runs (6 atoms, 12 bands): from 6 s (56 irreducible k-points) to 12 s (760 irreducible k-points) on 4 vCPUs (AMD EPYC), summing to 32 s.", "Together these used 37 vCPU-minutes."]}}